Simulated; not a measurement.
{"formula": "C18H13Br2Cl", "space_group": "C2", "property": "band gap", "method": {"name": "HSE06, without phonons or spin–orbit coupling, but for the values that name the coupling", "program": "dft", "known_error": ""}, "notes": ["Coordinates of k are in the reciprocal axes of the conventional cell."], "structure": {"cell": {"a": 24.891, "b": 6.647, "c": 10.214, "beta": 111.73}, "sites": [["C", "4c", 0.0276, 0, 0.22], ["C", "4c", 0.0426, 0.9341, 0.3599], ["C", "4c", 0.049, 0.179, 0.1926], ["C", "4c", 0.0777, 0.3756, 0.7495], ["C", "4c", 0.0794, 0.046, 0.4695], ["C", "4c", 0.0856, 0.3002, 0.3031], ["C", "4c", 0.1022, 0.2312, 0.4455], ["C", "4c", 0.1086, 0.4862, 0.2804], ["C", "4c", 0.1329, 0.2632, 0.7912], ["C", "4c", 0.1422, 0.3446, 0.5581], ["C", "4c", 0.1451, 0.5973, 0.3895], ["C", "4c", 0.1543, 0.1642, 0.921], ["C", "4c", 0.1646, 0.2567, 0.7023], ["C", "4c", 0.1624, 0.5265, 0.5295], ["C", "4c", 0.2066, 0.0613, 0.9635], ["C", "4c", 0.2026, 0.6529, 0.6428], ["C", "4c", 0.2178, 0.1578, 0.748], ["C", "4c", 0.2389, 0.061, 0.878], ["H", "4c", -0.0006, 0.9085, 0.1342], ["H", "4c", 0.0256, 0.7931, 0.3811], ["H", "4c", 0.0384, 0.2306, 0.0855], ["H", "4c", 0.0524, 0.3374, 0.8127], ["H", "4c", 0.0515, 0.3667, 0.6377], ["H", "4c", 0.0915, 0.9912, 0.5765], ["H", "4c", 0.1298, 0.1684, 0.9894], ["H", "4c", 0.1619, 0.7393, 0.369], ["H", "4c", 0.1948, 0.8126, 0.6216], ["H", "4c", 0.2036, 0.6169, 0.7472], ["H", "4c", 0.2217, 0.9812, 0.063], ["H", "4c", 0.2198, 0.4836, 0.089], ["H", "4c", 0.2422, 0.1543, 0.6793], ["Br", "4c", 0.0934, 0.6703, 0.7838], ["Br", "4c", 0.2162, 0.1175, 0.3441], ["Cl", "4c", 0.0922, 0.5741, 0.1099]], "relaxed_in": "r²SCAN+rVV10", "starting_structure": "a measured one from the Crystallography Open Database"}, "values": {"band_gap_eV": 3.63, "gap_type": "indirect", "valence_top_at": "zone-boundary point k = (1, 0, 0)", "conduction_bottom_at": "zone-boundary point k = (0.5, 0.5, −0.5)", "least_direct_gap_eV": 3.83, "least_direct_gap_at": "zone-boundary point k = (1, 0, 0)", "band_gap_with_spin_orbit_eV": 3.63}, "ground_state": {"method": "r²SCAN+rVV10", "program": "dft", "energy_above_hull_meV_per_atom": 148, "band_gap_eV": 2.96, "magnetic_order": "none"}, "notes_on_the_results": {"notes": ["Spin–orbit coupling doesn't change the gap in r²SCAN on this structure, and so is taken not to change HSE06's.", "The remaining notes are on the crystal's structure and ground state.", "Its volume ends 6% smaller than in the measured structure from which it began. The calculation leaves out thermal and zero-point expansion."]}, "run_times": {"this_property": ["HSE06 single point with band energies (68 atoms, 15 k-points, bands at 6 k-points): 60 s on 32 vCPUs (Intel Xeon).", "r²SCAN single point, 2 runs (68 atoms): 18 s (15 k-points) and 32 s (48 k-points) on 16 vCPUs (Intel Xeon).", "r²SCAN single point with band energies, 2 runs (68 atoms, 15 k-points): 30 s (bands at 21 k-points) and 57 s (bands at 40 k-points) on 16 vCPUs (Intel Xeon).", "r²SCAN+SOC single point with band energies (68 atoms, 15 k-points, with a search for the band edges over many further k-points): 4.4 min on 16 vCPUs (Intel Xeon).", "Together these used 2.3 vCPU-hours.", "Of these, the runs added for a study of the band edges with spin–orbit coupling (methods run: r²SCAN, r²SCAN+SOC) used 1.8 vCPU-hours.", "A calculation may also rest on runs that weren't added for it."]}}